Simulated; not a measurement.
{"formula": "KNaTe", "space_group": "Pnma", "property": "point defect", "of": {"defect": "N on Te's site"}, "method": {"name": "r²SCAN+rVV10 supercell at one k-point, searched from several starting structures in PBEsol, corrected for its size, and set against HSE06's band edges", "program": "VASP 6.6.1, with our DFT code for the band edges and the permittivity, and pydefect 0.10.1 for the correction", "known_error": "Twenty-four acceptors' levels were 0.26 eV from measured ones on average, and mostly too deep; formation energies were 0.5 eV off for Schottky and Frenkel pairs, nearly all in halides, and a like calculation of neutral oxygen vacancies was 0.8 eV off."}, "notes": ["Charges from +3 to −1 were calculated, in a supercell of 48 atoms whose images lie 12.5 Å apart. There, at one k-point, VASP relaxed 19 defect structures with PBEsol, and then, with r²SCAN+rVV10, the best at each charge that the defect held. A relaxation stops, often at its first step in the second functional, once it is predicted to gain under 4 meV more in the first or 8 meV in the second, and that gain is counted. One that runs out of steps may have up to 50 meV left. The size correction (after Kumagai and Oba) uses a static permittivity of 7.4 to 8.1 by axis.", "N₂ is taken as no richer than at 1000 K and 1 bar, and all else is at 0 K.", "The remaining notes are on the crystal's structure and ground state.", "The gap in r²SCAN+rVV10 is typically 20 to 30% too narrow, by our tests.", "With spin–orbit coupling a gap in r²SCAN+rVV10 is usually too narrow, so it needn't be nearer the real one than the gap without."], "caution": "Some of these results are doubtful; see the notes after them.", "values": {"host_band_gap_eV": 2.89, "stable_charges": null, "transition_levels": [{"charges": "+2/+1", "above_valence_band_eV": null, "below_conduction_band_eV": null}, {"charges": "+1/0", "above_valence_band_eV": null, "below_conduction_band_eV": null}, {"charges": "0/-1", "above_valence_band_eV": 2.16, "below_conduction_band_eV": 0.73}], "formation_energy_with_fermi_level_at_valence_band_top_eV": {"+3": 2.42, "+2": 1.42, "+1": null, "0": 2.84, "-1": 5.0}, "formation_energy_with_fermi_level_in_mid_gap_eV": 2.84, "growth_for_these_energies": {"favours_the_defect": "most", "chemical_potentials_from_elements_at_0_K_eV": {"N": -1.03, "Te": -3.62}, "in_equilibrium_with": ["elemental K", "N₂ gas at 1000 K and 1 bar", "elemental Na"]}, "unpaired_electrons": {"+2": 1, "+1": 0, "0": 1, "-1": 0}, "capture_of_a_carrier": {"charge_before": -1, "captures": "hole", "zero_phonon_line_eV": 2.16, "relaxation_energy_eV": 0.54, "mean_phonon_energy_meV": 22, "huang_rhys_factor": 24.6, "classical_barrier_to_nonradiative_capture_eV": 1.22, "emission_peak_if_radiative_eV": 1.62, "emission_width_at_300_K_eV": 0.4}}, "structure": {"cell": {"a": 8.491, "b": 5.106, "c": 9.186}, "sites": [["K", "4c", 0.0113, 0.25, 0.1892], ["Na", "4c", 0.1473, 0.25, 0.5747], ["Te", "4c", 0.2767, 0.25, 0.8952]], "relaxed_in": "r²SCAN+rVV10", "starting_structure": "a measured one from the Crystallography Open Database"}, "ground_state": {"method": "r²SCAN+rVV10", "program": "our DFT code", "energy_above_hull_meV_per_atom": 0, "magnetic_order": "none"}, "notes_on_the_results": {"notes": ["Aligned by the mean electrostatic potential, HSE06's valence-band top lies 0.27 eV below r²SCAN+rVV10's, and its conduction-band bottom 0.04 eV below r²SCAN+rVV10's, whose gap is 2.66 eV with the supercell's settings. These values leave out spin–orbit coupling, which narrows the ground state's gap by 0.20 eV. Unless it is said below, a deep level stays put while those edges move, so its depth changes by that edge's shift.", "At a charge of −1, it has 4 Na at 2.36 to 2.44 Å and 5 K at 2.90 to 3.83 Å, where Te had 4 Na at 3.11 to 3.16 Å and 5 K at 3.52 to 3.65 Å, and lies 0.3 Å off the site, and one Na atom has moved 1.1 Å towards the defect's site. At a charge of 0, with one unpaired electron and 91% of the atoms' spin on one N, it has 4 Na at 2.54 to 2.56 Å and 3 K at 3.07 to 3.73 Å, where Te had 4 Na at 3.11 to 3.16 Å and 5 K at 3.52 to 3.65 Å, and lies 0.3 Å off the site, and one Na atom has moved 0.8 Å towards the defect's site. At a charge of +2, with one unpaired electron and 84% of the atoms' spin on one N, it has 1 Te at 2.03 Å, 2 Na at 2.30 Å and 1 K at 3.02 Å, where Te had 4 Na at 3.11 to 3.16 Å and 5 K at 3.52 to 3.65 Å, and lies 2.9 Å off the site.", "At a charge of −1 the defect can capture a hole from the valence-band top, which frees 2.16 eV. The atoms then move, by 3.4 amu^½ Å in mass-weighted distance, and give 0.54 eV to phonons, so the emission peaks at 1.62 eV. Of that relaxation, 0.22 eV is the correction for the cell's size, mostly for the ions' polarisation beyond it. The motion and its forces are only those within the cell. By the forces that set off that motion, the phonons' mean energy is 22 meV, and so the Huang–Rhys factor is 25. That makes the band 0.26 eV wide at half its height in the cold, and 0.40 eV at 300 K. The two states' parabolas cross 1.2 eV up, which is the classical barrier to capture without light. Any error in HSE06's gap passes into these energies. Stiff modes rule the phonons' mean energy, so the Huang–Rhys factor is a lower bound. In our tests in GaN, this method's emission peaks were 0.15 to 0.9 eV too low.", "The closed shell at a charge of +1 came out unstable beside a stable open one, from whose structure it wasn't started. So a lower form or spin of it may have been missed, and its energy and levels aren't settled.", "These numbers aren't settled, and are only for information. The charges that came out stable are +2, 0 and −1. With the Fermi level at the valence-band top, the formation energy came out at 2.49 eV at a charge of +1. Counted from the valence-band top, the runs put the level (+2/0) at 0.71 eV.", "Its structure at a charge of +1 isn't described here, and may differ by bonds that are broken or made. At a charge of +2 it has moved so far that it is really an interstitial beside a vacancy. Only the nearest neighbours are listed, so longer bonds may be left out. HSE06 often makes so wide a gap too narrow, by a few tenths of an eV or, in the widest, by over 2 eV, so levels may lie further from one edge or both than is given, and one just inside the true gap may be missed. The edges' error also passes into the formation energies of charged states, and of those with a shallow or localised carrier.", "The remaining notes are on the crystal's structure and ground state.", "An estimate puts this formula's other structure higher. It rests on a stored DFT result in our DFT code's r²SCAN, shifted by a fit to the scale of our DFT code's r²SCAN+rVV10. Only the shift depends on a structure that a learned potential relaxed."]}, "run_times": {"this_property": ["Our DFT code, r²SCAN single point, 2 runs (12 atoms): 6 s (24 k-points) and 15 s (90 k-points) on 4 vCPUs (Intel Xeon).", "Our DFT code, r²SCAN single point with band energies (12 atoms, 24 k-points, bands at 54 k-points): 7 s on 16 vCPUs (Intel Xeon).", "Our DFT code, r²SCAN single point with band energies, 2 runs (12 atoms, bands at 4 k-points): 9 s (24 k-points) and 12 s (54 k-points) on 4 vCPUs (Intel Xeon).", "Our DFT code, HSE06 single point (12 atoms, 45 k-points): 58 s on 16 vCPUs (Intel Xeon).", "Our DFT code, r²SCAN DFPT Γ-point phonons, permittivity and Born charges with their ground state (12 atoms, 54 k-points, 360-point k-mesh for the field's response in a reduced basis): 7.0 min on 16 vCPUs (Intel Xeon).", "pydefect, finite-size charge corrections, 21 runs: 2 to 3 s each on 4 vCPUs (AMD EPYC), summing to 46 s.", "Its runs, timed or not, include those on the perfect crystal, and any on an element, but not those behind its hull of competing phases."]}}